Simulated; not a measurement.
{"formula": "Ba3Hf2VO9", "space_group": "C2/m", "property": "lattice thermal conductivity", "of": {"temperature_K": 600}, "method": {"name": "the phonons' Boltzmann equation with three-phonon, four-phonon and isotope scattering but none by spins, and wave-like tunnelling between branches, on forces from r²SCAN+U", "program": "The DFT code, phono3py 4.13 and FourPhonon 1.3, with our own scripts for the force constants", "known_error": "In our test of r²SCAN near 300 K on 7 crystals with such strongly damped phonons, it was typically a factor of 1.4 from the measured value, and mostly too low. None of those was a metal or a magnet, or held hydrogen."}, "notes": ["The crystal is taken as perfectly ordered, and any mixing of its elements on one kind of site, as in a solid solution, would usually lower the conductivity, and greatly if their masses differ widely.", "The conductivity is a mean over directions, for the perfect lattice as it is at 0 K, whether or not that survives to this temperature.", "The force constants were fitted to the forces in 48 randomly displaced supercells, with Born charges found by perturbation theory with PBEsol+U, on the crystal as relaxed in that, with a U of 2.4 eV on V.", "The strongest bonds set the cubic forces' share, which says little of a loosely held atom.", "The carriers' medians are weighted by the heat that each mode carries, and that of the free path needn't be the product of the other two. These medians follow whichever modes still carry the heat, so more scattering can raise them.", "Branches are counted from the lowest at each wavevector.", "The phonons' mesh has 490 wavevectors, and a listed mode's share of the heat is that of all its equivalent wavevectors together. The modes nearest Γ also stand for the longer waves that the mesh misses, so their shares, and those of the lowest frequencies, depend on the mesh.", "Tunnelling between branches is in the conductivity, and is left out of the shares of the heat and of the medians.", "An element's sites are numbered in the order in which the structure lists them.", "The heat capacity and the diffusivity too are the vibrations' alone.", "Wavevectors q are in the reciprocal axes of the conventional cell.", "The values leave out spin–orbit coupling.", "The remaining notes are on the crystal's structure and ground state.", "r²SCAN+U can choose the wrong magnetic order, or give one to a crystal that really has none.", "A U can give moments to a compound with one d electron that really has none, as it does the metal SrVO₃, and VO₂, whose ions really pair.", "With a U, an order of the d orbitals can distort a crystal far more than it really does."], "caution": "Some of these results are doubtful; see the notes after them.", "values": {"conductivity_W_per_m_K": 2.9, "conductivity_by_axis_W_per_m_K": {"a": 3.0, "b": 2.8, "c": 2.9}, "principal_conductivities_W_per_m_K": [2.8, 2.8, 3.1], "isotopically_pure_conductivity_W_per_m_K": 2.9, "conductivity_in_100_nm_grains_W_per_m_K": 2.5, "conductivity_by_axis_within_one_100_nm_grain_W_per_m_K": {"a": 2.6, "b": 2.5, "c": 2.5}, "frequency_below_which_heat_is_carried_in_100_nm_grains_cm-1": {"50%": 87, "90%": 293}, "percent_of_heat_by_the_lowest_three_branches_in_100_nm_grains": 51, "lattice_thermal_diffusivity_mm2_per_s": 1.0, "isochoric_heat_capacity_MJ_per_m3_K": 2.84, "heat_carriers": {"median_free_path_nm": 8.2, "median_speed_km_per_s": 2.5, "median_lifetime_ps": 3.4, "percent_of_heat_capacity_that_carries_half_the_heat": 1.2}, "frequency_below_which_heat_is_carried_cm-1": {"50%": 73, "90%": 276}, "percent_of_heat_by_frequency_cm-1": {"0 to 50": 30, "50 to 100": 32, "100 to 150": 14, "150 to 200": 8, "200 to 250": 5, "250 to 300": 4, "300 to 350": 3, "over 350": 4}, "percent_of_heat_by_branch": {"1": 17, "2": 20, "3": 21, "4": 2, "5": 1, "6": 1, "7 to 45": 38}, "modes_that_carry_the_most_heat": [{"branch": 3, "at": "q = (0, 0, 1/7)", "equivalent_wavevectors": 2, "frequency_cm-1": 41, "speed_km_per_s": 5.9, "lifetime_ps": 16, "percent_of_heat": 3.5}, {"branch": 3, "at": "q = (1/5, 0, 0)", "equivalent_wavevectors": 2, "frequency_cm-1": 42, "speed_km_per_s": 6.1, "lifetime_ps": 13, "percent_of_heat": 3.0}, {"branch": 3, "at": "q = (1/5, 1/7, 0)", "equivalent_wavevectors": 4, "frequency_cm-1": 63, "speed_km_per_s": 5.5, "lifetime_ps": 6.5, "percent_of_heat": 2.5}, {"branch": 3, "at": "q = (0, 1/7, 0)", "equivalent_wavevectors": 2, "frequency_cm-1": 50, "speed_km_per_s": 5.8, "lifetime_ps": 8.7, "percent_of_heat": 2.4}, {"branch": 3, "at": "q = (0, 1/7, 1/7)", "equivalent_wavevectors": 4, "frequency_cm-1": 63, "speed_km_per_s": 5.4, "lifetime_ps": 5.2, "percent_of_heat": 1.9}, {"branch": 1, "at": "q = (0, 1/7, 0)", "equivalent_wavevectors": 2, "frequency_cm-1": 28, "speed_km_per_s": 3.2, "lifetime_ps": 19, "percent_of_heat": 1.6}, {"branch": 2, "at": "q = (0, 1/7, 1/7)", "equivalent_wavevectors": 4, "frequency_cm-1": 37, "speed_km_per_s": 3.2, "lifetime_ps": 12, "percent_of_heat": 1.6}, {"branch": 2, "at": "q = (1/5, 1/7, −1/7)", "equivalent_wavevectors": 4, "frequency_cm-1": 43, "speed_km_per_s": 3.2, "lifetime_ps": 14, "percent_of_heat": 1.5}], "heat_capacity_weighted_anharmonic_linewidth_percent_of_frequency": 4.9, "cubic_forces_at_classical_thermal_displacements_percent_of_harmonic": 20, "four_phonon_percent_of_heat_carrying_phonons_scattering": 11, "tunnelling_percent_of_conductivity": 24}, "structure": {"cell": {"a": 9.992, "b": 5.828, "c": 7.106, "beta": 90.89}, "sites": [["Ba", "2a", 0, 0, 0], ["Ba", "4i", 0.3341, 0, 0.3368], ["Hf", "4i", 0.334, 0, 0.8273], ["V", "2c", 0, 0, 0.5], ["O", "2b", 0, 0.5, 0], ["O", "4e", 0.25, 0.25, 0], ["O", "4i", 0.1534, 0, 0.6578], ["O", "8j", 0.0846, 0.2452, 0.3398]], "relaxed_in": "r²SCAN+U (U = 1 eV on V)", "starting_structure": "a calculated one from the Alexandria database"}, "ground_state": {"method": "r²SCAN+U", "program": "dft", "energy_above_hull_meV_per_atom": 33, "magnetic_order": "antiferromagnetic"}, "notes_on_the_results": {"notes": ["The direction of the lowest principal value lies along b.", "The forces are those of the antiferromagnetic state that was calculated, at 0 K. Its spins or orbitals then have less symmetry than the crystal, so the fit averages the force constants over their domains, and misses the harmonic forces by 2.4%. Heat that the spins carry is left out, and so is their scattering of phonons. That scattering would lower the lattice's part, above all where the spins are disordered. In our test at 300 K, MnF₂, MnO and MnTe, and NiO and Fe₂O₃ with a U, came out at 0.7 to 1.4 times their measured conductivities, but Cr₂O₃ at 3.4 times.", "The conductivity would be 10% higher without four-phonon scattering, and unchanged in the relaxation-time approximation.", "Our own correction for the longest sound waves, which phono3py's mesh samples poorly, gives 10% of the conductivity.", "The grains' walls are taken to scatter every phonon. The conductivity in grains includes 0.70 W/(m K) of tunnelling, which was calculated again with the walls' scattering added to the modes' widths. The values by axis within one grain include tunnelling.", "Tunnelling isn't calculated again for the mean values without four-phonon scattering and with one isotope of each element, but is held at 0.70 W/(m K).", "By the fitted force constants, the lowest optical mode at Γ is 94 cm⁻¹, moving the atoms mostly along c, with 92% of its kinetic energy on Ba (79% on Ba1 and 13% on Ba2); and the lowest mode of the waves that double the cell, at q = (0, 0, 1/2), is 67 cm⁻¹, moving the atoms mostly along b, with 56% of its kinetic energy on Ba (34% on Ba1 and 23% on Ba2) and 38% on Hf. A mode can be low because its atoms are heavy, so these shares needn't show which atom is held most loosely.", "At 600 K its phonons are strongly damped. Heat then also shifts their frequencies, which is left out, and can change the value by a third or more.", "A separate calculation of its harmonic spectrum, by frozen waves, found no imaginary mode at its own wavevectors.", "The remaining notes are on the crystal's structure and ground state.", "The crystal's relaxation began in space group P-3m1 with 15 atoms in the primitive cell, and didn't keep that symmetry.", "The lowest calculated mixture of competing phases rests on the fitted energy of V, with which that metal's compounds are usually off by 0.1 eV for each of its atoms, and seldom by over 0.3. Alloys and other metal-rich compounds of V are left out in r²SCAN+U, and one of them might lower the mixture."]}, "run_times": {"this_property": ["Drawing of randomly displaced supercells: 2 s on 4 vCPUs (Intel Xeon).", "r²SCAN+U single point, 52 runs (spin-polarised): from 59 s (120 atoms, 4 k-points) to 18 min (150 atoms, 2×2×2 k-mesh) on 16 vCPUs (AMD EPYC), summing to 2.8 h.", "PBEsol+U single point, 2 runs (30 atoms, 24 k-points, spin-polarised): 11 to 16 s each on 16 vCPUs (AMD EPYC).", "PBEsol+U search for the lowest filling of the orbitals (30 atoms, 8 k-points, spin-polarised, light settings): 1.9 min on 4 vCPUs (AMD EPYC).", "PBEsol+U relaxation, 2 runs (30 atoms, spin-polarised): 40 s (24 k-points, 8 steps) and 51 s (96 k-points, 2 steps) on 16 vCPUs (AMD EPYC).", "PBEsol+U single point with band energies, 3 runs (30 atoms, 96 k-points, spin-polarised): from 52 s (bands at 45 k-points) to 79 s (bands at 107 k-points) on 16 vCPUs (AMD EPYC), summing to 3.2 min.", "PBEsol+U DFPT permittivity and Born charges with their ground state (30 atoms, 60 k-points, further k-points of its own for the field's response, spin-polarised): 6.3 min on 16 vCPUs (AMD EPYC).", "phono3py and FourPhonon, phonon Boltzmann transport with three-phonon scattering and randomly sampled four-phonon processes, after a fit of force constants to given forces (15 atoms, 490 three-phonon q-points): 7.9 min on 16 vCPUs (AMD EPYC).", "Together these used 51 vCPU-hours."]}}